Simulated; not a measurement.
{"title": "Si dissolved in Ti", "series": ["Guests in Ti, between the sites", "Guests in Ti, on the host's site", "Si in elemental metals, between the sites", "Si in elemental metals, on the host's site"], "method": "Plane-wave PAW DFT in our DFT code, in a neutral periodic cell of the ideal crystal, of fixed size, at 0 K, with no zero-point energy or spin–orbit coupling. The learned potential PET-OMat-S 1.0 proposed starting structures, and gives none of the values. r²SCAN relaxed them with quicker settings: a 2×2×2 k-mesh, a smearing of 0.2 eV, coarser grids, larger cores for a host's late metals, and plane waves that fade out around 390 eV. r²SCAN's energies are single points at those structures, on a 6×6×5 mesh (interpolated from a coarser one) with that cutoff at 390 eV and a search for lower electronic and magnetic states, and are extrapolated from a smearing of 0.1 eV to none. PBEsol, RPBE and optB86b-vdW gave single points on the coarse mesh, with spin only where r²SCAN has moments and with those structures stretched to each one's own lattice, and take r²SCAN's correction for the mesh.", "definitions": "A solution energy is that of putting one guest atom in the crystal, and is positive where that costs energy. The guest comes from diamond-cubic Si. A removed host atom joins the host. A relaxation volume is by how much the defect would swell the crystal at a fixed shape (which the bulk modulus also assumes), from the cell's pressure. The strain energy is roughly what that swelling would take off the solution energy, and hasn't been taken off. A route's highest saddle includes the making of any vacancy, and so is its activation energy in equilibrium, along its easiest direction. Routes and sites that aren't listed aren't compared, and may be lower.", "known_errors": "These solution energies haven't been checked against measurements. Fast diffusers' activation energies in Ti and Zr were on average 24% off the measured ones. That misses our mark for the values. In metals, solutes' activation energies by vacancies were on average 6% off the measured ones, and their differences 74%. That misses our mark for the differences. In tests, a final mesh 1.6 times as dense moved 9 solution energies by 0.03 eV on average (0.9% of their size, and 0.06 eV at most). Cells of twice the size moved 15 solution energies by 0.05 eV on average (1.4% of their size, and 0.19 eV at most). VASP in our DFT code's place moved 9 solution energies by 0.01 eV on average (0.3% of their size, and 0.03 eV at most).", "host": {"name": "Ti", "structure": "hexagonal close-packed", "space_group": "P6_3/mmc (194)", "r²SCAN lattice constants, Å": [2.936, 2.936, 4.639], "r²SCAN bulk modulus, GPa": 117, "supercell": "96 sites, at least 11.74 Å from their images"}, "sites": {"on the Ti site": {"solution energy, eV": {"r²SCAN": -1.52, "PBEsol": -1.68, "RPBE": -1.36, "optB86b-vdW": -1.51}, "agreement": "r²SCAN, PBEsol, RPBE and optB86b-vdW put it from -1.68 to -1.36 eV, a spread of 21% of r²SCAN's value.", "in r²SCAN": {"guest's nearest atoms' distances, Å": {"Ti": [2.79, 2.79, 2.79, 2.79, 2.8, 2.8, 2.87, 2.87, 2.87, 2.87, 2.87, 2.87]}, "guest's moment, μB": 0.0, "relaxation volume, Å³": -7.2, "those distances in the perfect crystal, Å": {"Ti": [2.87, 2.87, 2.87, 2.87, 2.87, 2.87, 2.94, 2.94, 2.94, 2.94, 2.94, 2.94]}, "guest's distance from the site, Å": 0.0, "largest move of a host atom, Å": 0.09, "strain energy of the fixed cell, eV": 0.01, "atoms around the guest (x y z from it, Å)": "Ti 0.01 1.62 -2.27; Ti 0.00 1.62 2.27; Ti -1.40 -0.82 2.27; Ti -1.41 -0.81 -2.27; Ti 1.41 -0.81 2.27; Ti 1.41 -0.82 -2.27; Ti 1.46 2.47 0.00; Ti -1.41 -2.50 0.00; Ti 2.87 0.03 0.00; Ti -1.46 2.47 0.00; Ti -2.87 0.03 0.00; Ti 1.41 -2.50 0.00"}}, "added, as an interstitial": {"solution energy, eV": {"r²SCAN": 0.83, "PBEsol": 0.67, "RPBE": 0.86, "optB86b-vdW": 0.85}, "agreement": "r²SCAN, PBEsol, RPBE and optB86b-vdW put it from 0.67 to 0.86 eV, a spread of 23% of r²SCAN's value.", "in r²SCAN": {"form": "The guest lies off the sites, 1.74 Å from the nearest.", "guest's nearest atoms' distances, Å": {"Ti": [2.34, 2.34, 2.42, 2.42, 2.5, 2.5, 2.93, 2.94]}, "guest's moment, μB": 0.0, "relaxation volume, Å³": 18.3, "atoms around the guest (x y z from it, Å)": "Ti -1.21 1.11 1.66; Ti -1.21 -1.14 -1.65; Ti 0.63 1.86 -1.40; Ti 0.64 -1.88 1.39; Ti 2.01 0.80 1.25; Ti 2.00 -0.83 -1.24; Ti -2.27 1.56 -1.00; Ti -2.27 -1.58 1.00", "strain energy of the fixed cell, eV": 0.07}}}, "compared": {"lowest of these sites": {"r²SCAN": "Ti site", "PBEsol": "Ti site", "RPBE": "Ti site", "optB86b-vdW": "Ti site"}, "each route's highest saddle over the guest on its lowest site, eV": {"as an interstitial": {"r²SCAN": 2.6, "PBEsol": 2.56, "RPBE": 2.51, "optB86b-vdW": 2.54}, "by vacancies": {"r²SCAN": 3.41, "PBEsol": 3.29, "RPBE": 3.06, "optB86b-vdW": 3.17}}, "lowest of these routes": {"r²SCAN": "as an interstitial", "PBEsol": "as an interstitial", "RPBE": "as an interstitial", "optB86b-vdW": "as an interstitial"}}, "run_times": ["r²SCAN relaxation of the perfect supercell, in our DFT code (96 atoms): 96 s on 16 vCPUs (AMD EPYC).", "r²SCAN single points at the full cutoff, on the fine mesh with a search for lower electronic states, and on the coarse mesh, in our DFT code, 7 runs (96 to 97 atoms): 514 to 1,245 s each on 16 vCPUs (AMD EPYC, Intel Xeon).", "single points in PBEsol, RPBE, optB86b-vdW, in our DFT code, 3 runs (96 to 97 atoms): 118 to 1,001 s each on 8 vCPUs (AMD EPYC, Intel Xeon).", "relaxations of a reference crystal or molecule in each functional, in our DFT code, 4 runs (2 to 8 atoms): 5 to 12 s each on 8 vCPUs (AMD EPYC).", "a search for single sites' forms with the learned potential PET-OMat-S 1.0, which only proposes structures (96 atoms): 31 s on 4 vCPUs (Intel Xeon).", "r²SCAN relaxations of one site, in our DFT code (96 atoms): 158 s on 8 vCPUs (AMD EPYC).", "a search for forms and paths with the learned potential PET-OMat-S 1.0, which only proposes structures (97 atoms): 702 s on 8 vCPUs (AMD EPYC).", "a stretch of the search for the lowest path, which is many r²SCAN relaxations and elastic bands, in our DFT code, 5 runs (97 atoms): 794 to 3,513 s each on 16 vCPUs (AMD EPYC, Intel Xeon)."]}